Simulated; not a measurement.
{"formula": "La3Mg3IrPt2", "space_group": "P-62m", "property": "relaxed structure and formation energy", "method": {"name": "r²SCAN", "program": "our DFT code", "known_error": "On alloys and other crystals with few anions or none in our tests, it missed measured formation enthalpies by 0.05 eV per atom and volumes by 1.5% on average. Its competing phases and elements may have used any of our builds. Put on one zero, their energies agreed within 0.13 meV per atom in nine of ten, but about one magnetic run in fifty ended in another state."}, "notes": ["A learned potential took the relaxation's first steps, and DFT finished it. No distortion of lower symmetry was looked for, except any that an order of spins or orbitals brings, so the crystal may be unstable against one.", "The values with spin–orbit coupling rest on a further run, with no atom moved. All the others leave it out. In our tests on six compounds, our DFT code and VASP differed by 0.01 eV per atom on average in the coupling's effect on the formation energy.", "The hull is built from a list of measured and predicted phases of these elements, in the same method. Most of those were relaxed by a learned potential and then loosely by DFT, which in a few left the potential's cell as it was.", "In our tests the cohesive energies of 22 transition metals missed by 0.4 eV per atom on average, and a compound carries its elements' errors in proportion.", "The states at the Fermi level are averaged over about 0.1 eV.", "The formation energy is relative to double hcp La, hcp Mg, fcc Ir and fcc Pt.", "Our list of phases has no other structure of this formula, so none was compared."], "structure": {"cell": {"a": 7.57, "c": 4.222}, "sites": [["La", "3f", 0.4094, 0, 0], ["Mg", "3g", 0.7671, 0, 0.5], ["Ir", "1a", 0, 0, 0], ["Pt", "2d", "1/3", "2/3", 0.5]], "relaxed_in": "r²SCAN", "before_relaxation": {"source": "a calculated one from the Open Quantum Materials Database", "space_group": "P-62m", "cell": {"a": 7.544, "c": 4.242}, "sites": [["La", "3f", 0.4086, 0, 0], ["Mg", "3g", 0.7654, 0, 0.5], ["Ir", "1a", 0, 0, 0], ["Pt", "2d", "1/3", "2/3", 0.5]]}}, "values": {"formation_energy_eV_per_atom": -0.849, "energy_above_hull_meV_per_atom": 9, "cohesive_energy_eV_per_atom": 4.78, "band_gap_eV": 0.0, "states_at_fermi_level_per_eV_per_atom": 0.65, "unenhanced_sommerfeld_coefficient_mJ_per_K2_per_mol_of_atoms": 1.54, "density_g_per_cm3": 8.5, "volume_Å3_per_atom": 23.28, "magnetic_order": "none", "formation_energy_with_spin_orbit_eV_per_atom": -0.829, "band_gap_with_spin_orbit_eV": 0.0, "states_at_fermi_level_with_spin_orbit_per_eV_per_atom": 0.7, "dimensions_of_bonding": 3, "is_polar": false, "nearest_neighbours_Å": {"Mg–Ir": 2.75, "Mg–Pt": 2.98, "La–Ir": 3.1}, "neighbours": {"La": "1 Ir at 3.10 Å, 4 Pt at 3.11 Å, 6 Mg (4 at 3.42 and 2 at 3.43 Å) and 4 La at 3.97 Å", "Mg": "2 Ir at 2.75 Å, 2 Pt at 2.98 Å, 2 Mg at 3.05 Å and 6 La (4 at 3.42 and 2 at 3.43 Å)", "Ir": "6 Mg at 2.75 Å and 3 La at 3.10 Å", "Pt": "3 Mg at 2.98 Å and 6 La at 3.11 Å"}, "lowest_mixture_of_other_formulas": [{"formula": "LaMgPt", "space_group": "P-62m", "share_of_atoms": 0.667, "formation_energy_eV_per_atom": -0.959, "structure_is_by_analogy": true}, {"formula": "LaMgIr", "space_group": "Pnma", "share_of_atoms": 0.333, "formation_energy_eV_per_atom": -0.655, "structure_is_from": "Alexandria"}], "energy_above_that_mixture_meV_per_atom": 9}, "notes_on_the_results": {"notes": ["No lower state came from starting with parallel or opposed spins."]}, "run_times": {"relaxation_and_ground_state": ["The learned potential PET-MAD, first guess at the structure, which DFT may not use (9 atoms): 10 s on 4 vCPUs (AMD EPYC).", "Our DFT code, r²SCAN single point, 10 runs (9 atoms): from 10 s (225 k-points, light settings) to 32 s (225 k-points, spin-polarised, light settings) on 4 vCPUs (AMD EPYC), summing to 3.1 min.", "Our DFT code, r²SCAN single point, 4 runs (18 atoms, spin-polarised, light settings): from 15 s (5×5×5 k-mesh) to 35 s (162 k-points) on 16 vCPUs (AMD EPYC), summing to 1.8 min.", "Our DFT code, r²SCAN relaxation (9 atoms, 225 k-points, 4 steps): 21 s on 4 vCPUs (AMD EPYC).", "Our DFT code, r²SCAN single point with band energies (9 atoms, 270 k-points, bands at 120 k-points): 14 s on 16 vCPUs (AMD EPYC).", "Our DFT code, r²SCAN single point with density of states (9 atoms, 112 k-points, 896-point k-mesh for the density of states): 20 s on 4 vCPUs (AMD EPYC).", "Our DFT code, r²SCAN+SOC single point with density of states (9 atoms, 112 k-points, 896-point k-mesh for the density of states): 26 s on 16 vCPUs (AMD EPYC).", "Together these used 55 vCPU-minutes."]}}